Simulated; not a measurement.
{"what": "The passage of one Zn atom through monolayer 1H-WSe₂ with a vacancy of one W and all its six Se neighbours.", "series": ["Metals through monolayer 1H-WSe₂ with a vacancy of one W and all its six Se neighbours (the metal changes)", "Zn through openings in monolayer 1H-WSe₂ (the opening changes)"], "method": "Plane-wave PAW DFT in our DFT code, with a smooth cutoff about 450 eV, Gaussian smearing of 0.01 eV, a dipole correction and a search for lower electronic states at each minimum and top. Structures, and every value that names no other method, are from r²SCAN+rVV10 on Γ alone, at its own lattice constant. The values of HSE06+rVV10, rev-vdW-DF2, RPBE are single points at those structures, and not their own minima or saddles. HSE06's rVV10 has our DFT code's own fitted damping. RPBE has no dispersion. Each value under energies includes the change that r²SCAN+rVV10 gave on a Γ-centred 3×3 k-mesh. The periodic cell is neutral, with one guest, and the sheet free-standing, with no substrate, metal film or field. Energies are static, with no zero-point or thermal terms, and with collinear spin and no spin–orbit coupling.", "search": "The learned potential PET-MAD-S 1.6 proposed the structures: it dropped the atom on up to ten spots of each face (or of one, where they're alike) and put it at 16 random places in the sheet, all within 3.9 Å of the defect's middle. The minima and tops given here were then relaxed in r²SCAN+rVV10, with every atom free and the cell fixed, the tops by a climbing elastic band. The atom was also dropped into the widest channel in r²SCAN+rVV10 itself. The path is the lowest over all those hops, which may be joined through copies by symmetry. Hops that looked far lower than the highest weren't climbed. No path was tried on which the atom stays behind in place of one of the sheet's, so a lower route may exist.", "lab_check": "The barriers are unchecked, as we found no measured one for a metal's passage through a known opening. Against related measurements, mostly on supported sheets or bulk crystals, r²SCAN+rVV10 missed two of our marks. Taking a top under the free atom's energy plus 0.3 eV as passable, it gave 4 of 5 reported outcomes (3 of them inferred with DFT's help), but not the only one that was blocked, Au at bilayer silica. For K on graphene it gave a binding 46% (0.46 eV) stronger, and a height just over 7% lower, than those on graphite, against marks of 25% and 7%. It met our marks on 6 bond lengths in graphene's holes (1.2% off on average; 4 are EXAFS fits of N-doped carbon powders) and on adatoms' sites and magnetism (5 of 6 right, but not Co's site).", "known_errors": "The search can miss a lower path or minimum. A second one, with other random starts and twice the effort, moved 5 of 58 random cases' barriers by over 0.1 eV: one down by 0.4 eV (53%), and four up by 8 to 14%. Another learned potential led DFT to a barrier over 0.1 eV lower in 2 of 27 (by 4 to 5%), and to such a deeper minimum in 1 of 28 (by 7% of its binding). Cells about twice as large moved 10 barriers by 0.05 eV on average (1.5% of their mean, but 45% of the smallest), and their binding energies by up to 7%, though the cases that depend most on the k-mesh weren't among them. In 4 cases VASP, on the same structures, differed by up to 0.02 eV in the barrier (at most 8%) and up to 0.13 eV in the binding energy (29% of that one).", "definitions": "A minimum counts if the guest has pulled none of the sheet's atoms from its place and lies within 4.7 Å of the defect's axis, or else only where no other was found. A landing is the lowest such one that an atom dropped from that side relaxed into, which can lie within the sheet, or at which the proposed paths stopped at over 2.2 Å from the middle on that side, if the way from there has the same top. A barrier is the path's top over that landing, so it leaves out the energy to get away again afterwards. The binding energy is the free atom's and the empty sheet's, less that of the deepest minimum that counts, which needn't lie on the path. A height is over the sheet's middle plane, as that lies about the atom. The solid metal is hcp Zn.", "empty_sheet": {"cell": "W26Se48", "unstrained_lattice_constant_A": 3.299, "faces_are_alike": true, "widest_straight_channel_radius_to_the_nuclei_A": 3.27, "cell_moment_muB": {"r²SCAN+rVV10": 0.0, "HSE06+rVV10": 0.0, "rev-vdW-DF2": 0.0, "RPBE": 0.0}, "highest_filled_and_lowest_empty_level_from_the_upper_vacuum_eV": {"r²SCAN+rVV10": [-5.24, -4.92], "HSE06+rVV10": [-5.53, -4.79]}, "about": "This is the lowest form that was found from starts near the plain cut. One whose atoms have hopped to other sites could be lower.", "largest_move_as_the_opening_relaxed_A": 0.46}, "free_atom_moment_muB": {"r²SCAN+rVV10": 0.0, "HSE06+rVV10": 0.0, "rev-vdW-DF2": 0.0, "RPBE": 0.0}, "outcome": "From above the atom relaxes as far as it does from below, so no barrier was found on the way in. What holds it back is the depth of its minimum. In r²SCAN+rVV10 the opening holds the atom 3.3 eV more tightly than the perfect sheet does, so getting away costs more than passing.", "energies": {"barrier_from_above_eV": {"r²SCAN+rVV10": 0.0}, "binding_energy_eV": {"r²SCAN+rVV10": 3.52, "HSE06+rVV10": 3.51, "rev-vdW-DF2": 2.89, "RPBE": 2.63}, "deepest_minimum_over_the_solid_metal_eV": {"r²SCAN+rVV10": -1.84}, "deepest_minimum_over_an_adatom_on_the_perfect_sheet_eV": {"r²SCAN+rVV10": -3.34, "HSE06+rVV10": -3.29, "rev-vdW-DF2": -2.75, "RPBE": -2.75}}, "agreement": {"binding_energy": "The 4 functionals span 0.89 eV (25% of r²SCAN+rVV10's value), and agree on the sign."}, "landing_from_above": {"height_A": -0.0, "nearest_neighbours_A": {"W": [3.03, 3.04, 3.08, 3.09, 3.1, 3.1]}, "guest_hirshfeld_moment_muB": 0.03, "guest_bader_charge_e": 0.1, "largest_move_of_a_sheet_atom_A": 0.25, "cell_moment_muB": {"r²SCAN+rVV10": 2.0, "HSE06+rVV10": 2.0, "rev-vdW-DF2": 2.0, "RPBE": 2.0}, "highest_filled_and_lowest_empty_level_from_the_upper_vacuum_eV": {"r²SCAN+rVV10": [-5.28, -5.11], "HSE06+rVV10": [-5.53, -5.16]}}, "structures": {"about": "Cartesian positions in Å, from r²SCAN+rVV10, of the guest and of 24 of the sheet's atoms about its way.", "cell": [[14.846, 8.572, 0.0], [-14.846, 8.572, 0.0], [0.0, 0.0, 17.0]], "empty": ["W 3.24 -0.38 0.00", "Se 4.90 -1.01 1.70", "Se 4.90 -1.01 -1.70", "Se -2.94 1.70 1.58", "Se -2.94 1.70 -1.58", "W -1.34 2.98 0.00", "Se -1.60 4.74 1.70", "Se -1.60 4.74 -1.70", "W 1.35 2.98 0.00", "Se 2.91 1.67 1.58", "Se 2.91 1.67 -1.58", "Se 1.60 4.74 1.71", "Se 1.60 4.74 -1.71", "W -1.91 -2.66 0.00", "Se 0.01 -3.35 1.58", "Se 0.01 -3.35 -1.58", "W 1.95 -2.62 0.00", "Se 3.32 -3.74 1.70", "Se 3.32 -3.74 -1.70", "Se -3.31 -3.75 1.71", "Se -3.31 -3.75 -1.71", "Se -4.90 -0.99 1.70", "Se -4.90 -0.99 -1.70", "W -3.25 -0.33 0.00"], "landing_from_above": ["Zn -0.02 0.01 0.00", "W 3.07 -0.21 0.00", "Se 4.82 -0.93 1.66", "Se 4.82 -0.93 -1.66", "Se -3.01 1.74 1.65", "Se -3.01 1.74 -1.65", "W -1.37 2.73 0.00", "Se -1.61 4.63 1.65", "Se -1.61 4.63 -1.65", "W 1.37 2.76 0.00", "Se 3.02 1.74 1.63", "Se 3.02 1.74 -1.64", "Se 1.60 4.64 1.65", "Se 1.60 4.64 -1.65", "W -1.70 -2.57 0.00", "Se 0.01 -3.49 1.64", "Se 0.01 -3.49 -1.64", "W 1.72 -2.56 0.00", "Se 3.22 -3.71 1.66", "Se 3.22 -3.71 -1.66", "Se -3.22 -3.70 1.65", "Se -3.22 -3.70 -1.65", "Se -4.81 -0.92 1.65", "Se -4.81 -0.92 -1.65", "W -3.05 -0.18 0.00"]}, "run_times": ["relaxation with r²SCAN+rVV10 in our DFT code (3 atoms): 8 s on 8 vCPUs (AMD EPYC).", "starting structures, relaxed by the learned potential PET-MAD-S 1.6 (74 atoms): 56 s on 4 vCPUs (AMD EPYC).", "r²SCAN+rVV10 relaxations in our DFT code, with searches for lower electronic states, 21 runs (74 to 75 atoms): 590 to 4,773 s each on 16 vCPUs (AMD EPYC, Intel Xeon).", "a search for resting places and paths, by the learned potential PET-MAD-S 1.6 (75 atoms): 188 s on 8 vCPUs (AMD EPYC).", "single points in our DFT code, with searches for lower electronic states, by r²SCAN+rVV10, rev-vdW-DF2, RPBE, 3 runs (1 to 75 atoms): 27 to 1,776 s each on 16 vCPUs (AMD EPYC).", "HSE06+rVV10 single point in our DFT code, started from r²SCAN+rVV10's, with searches for lower electronic states (75 atoms): 107 s on one H100.", "HSE06+rVV10 single point in our DFT code, started from r²SCAN+rVV10's, with searches for lower electronic states, 2 runs (1 to 74 atoms): 12 to 120 s each on one H200.", "r²SCAN+rVV10 relaxation of the solid metal in our DFT code (2 atoms): 20 s on 8 vCPUs (AMD EPYC)."]}